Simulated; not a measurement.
{"material": "amorphous Ga₁O₁.₀₉N₀.₂₇ on InP", "family": "amorphous insulators on silicon, germanium and other cubic channels", "design": {"channel": "InP", "host": "Ga", "guest": null, "share": 0.2, "nitrogen": 0.2}, "what": "one periodic stack of amorphous Ga₁O₁.₀₉N₀.₂₇ and InP(001), with two interfaces", "formula": "Ga75In48N23O90P40", "method": "A stack is periodic, with two abrupt interfaces on InP(001), and has no native oxide, interlayer, hydrogen or fixed charge. Both of the channel's faces end in In. The insulator has just enough extra anions to take the electrons of the faces' cut bonds. The insulator was melted and quenched between the faces by the learned potential PET-MAD, with every mass set to 25 u, under restraints that keep the channel whole, its back bonds free of anions, the anions apart and the film unpolarised. Then r²SCAN relaxed it for up to about eight steps at one k-point, with the channel's inner planes held, and lined up the two sides by the potentials at their atoms. The insulator's edges are medians over 6 cells of the glass alone, which PET-MAD quenched and r²SCAN relaxed. They are from PBE0 with 1/ε∞ of exact exchange, in one snapshot of PET-MAD's zero-point and 300 K vibrations. The channel's edges are HSE06's at r²SCAN's lattice, with the valence edge raised as spin–orbit coupling raises r²SCAN's. The code is our DFT code, but for the channel's lattice and spin–orbit shift and the glass's ε∞, which are VASP's.", "check_against_measurements": {"summary": "This method failed its check, against internal photoemission from one group on 12 channels and photoemission from seven groups on silicon. Between channels, a change in the insulator's conduction edge over the channel's valence edge was 0.68 eV off (root mean square), where 0.5 was allowed and predicting no change gives 0.70. A change of insulator was 0.69 eV off for electrons, against 0.64, and 0.87 for holes, against 0.92. Without silica, both were about twice as far off as predicting no change. Against internal photoemission, the conduction edges of insulators other than silica lay 0.5 eV too low on silicon, on average, and 0.5 eV too high on germanium. Barriers for holes were 0.7 eV too high on average, and Al₂O₃'s and HfO₂'s on silicon 0.9 to 2.3 eV too high. Nine of the alloy channels weren't compared, SiGe among them. The channel's gap, which the barrier for electrons subtracts, is unchecked, as are the density, the permittivity and the bonds.", "properties": {}}, "caveats": ["The potential feels no long-range field, and it sets where the ions near the interface end up, and so the interface's dipole. Melting eight pairs again in r²SCAN moved their mean barriers by up to 0.7 eV, and the standard errors leave that out.", "A stack has a gap if r²SCAN gives it over 0.3 eV at its one k-point. The others are averaged in, and the mean is unsound if they are the majority.", "By our own rule, a cell is partly crystallised if its cations' strongest Bragg peak is over half a perfect crystal's. Glassy ones have 0.15 to 0.4 of it, and some lie between.", "The hybrid's gaps of these glasses can miss those of real films by about 2 eV either way. Silica's is 9.9 eV against a measured 8.9 (Afanas'ev and Stesmans, 2000)."], "this_stack": {"electron_barrier_ev": 0.498, "hole_barrier_ev": 1.802, "r2scan_gap_at_one_k_point_ev": 1.372}, "mean_of_all_stacks": {"electron_barrier_ev": 0.614, "hole_barrier_ev": 1.69, "percent_with_a_gap": 100.0}, "partly_crystallised": false, "strongest_bragg_peak_of_the_cations": 0.162, "mean_atom_of_the_channel_faces": {"bonds_to_insulator_anions": 2.375, "bonds_to_insulator_cations": 0.375, "bonds_along_the_face": 0.0, "share_with_under_four_bonds": 0.0}, "largest_force_left_ev_angstrom": 0.095, "quench_ps": 13.8, "structure_from_learned_potential": {"lattice_angstrom": [[11.81, 0.0, 0.0], [0.0, 11.81, 0.0], [0.0, 0.0, 34.781]], "sites_fractional": [["In", 0.0416, 0.0378, 0.4209], ["In", 0.2445, 0.2879, 0.4308], ["In", 0.0192, 0.4692, 0.421], ["In", 0.2507, 0.7527, 0.4257], ["In", 0.4757, 0.9672, 0.4254], ["In", 0.7765, 0.279, 0.4247], ["In", 0.4914, 0.5082, 0.4193], ["In", 0.7488, 0.7326, 0.4255], ["P", 0.1344, 0.3646, 0.3724], ["P", 0.375, 0.1323, 0.3896], ["P", 0.1296, 0.8779, 0.3829], ["P", 0.3668, 0.6324, 0.3786], ["P", 0.6259, 0.3757, 0.3838], ["P", 0.8801, 0.1311, 0.3831], ["P", 0.6254, 0.8687, 0.3828], ["P", 0.8908, 0.6212, 0.3848], ["In", 0.9967, 0.2465, 0.3362], ["In", 0.2583, 0.0079, 0.3414], ["In", 0.0014, 0.7526, 0.3402], ["In", 0.2522, 0.5037, 0.3367], ["In", 0.4985, 0.2451, 0.3418], ["In", 0.7487, 0.9993, 0.3412], ["In", 0.501, 0.752, 0.3387], ["In", 0.7546, 0.5038, 0.341], ["P", 0.125, 0.125, 0.2971], ["P", 0.375, 0.375, 0.2971], ["P", 0.125, 0.625, 0.2971], ["P", 0.375, 0.875, 0.2971], ["P", 0.625, 0.125, 0.2971], ["P", 0.875, 0.375, 0.2971], ["P", 0.625, 0.625, 0.2971], ["P", 0.875, 0.875, 0.2971], ["In", 0.0, 0.0, 0.2547], ["In", 0.25, 0.25, 0.2547], ["In", 0.0, 0.5, 0.2547], ["In", 0.25, 0.75, 0.2547], ["In", 0.5, 0.0, 0.2547], ["In", 0.75, 0.25, 0.2547], ["In", 0.5, 0.5, 0.2547], ["In", 0.75, 0.75, 0.2547], ["P", 0.125, 0.375, 0.2122], ["P", 0.375, 0.125, 0.2122], ["P", 0.125, 0.875, 0.2122], ["P", 0.375, 0.625, 0.2122], ["P", 0.625, 0.375, 0.2122], ["P", 0.875, 0.125, 0.2122], ["P", 0.625, 0.875, 0.2122], ["P", 0.875, 0.625, 0.2122], ["In", 0.0, 0.25, 0.1698], ["In", 0.25, 0.0, 0.1698], ["In", 0.0, 0.75, 0.1698], ["In", 0.25, 0.5, 0.1698], ["In", 0.5, 0.25, 0.1698], ["In", 0.75, 0.0, 0.1698], ["In", 0.5, 0.75, 0.1698], ["In", 0.75, 0.5, 0.1698], ["P", 0.125, 0.125, 0.1273], ["P", 0.375, 0.375, 0.1273], ["P", 0.125, 0.625, 0.1273], ["P", 0.375, 0.875, 0.1273], ["P", 0.625, 0.125, 0.1273], ["P", 0.875, 0.375, 0.1273], ["P", 0.625, 0.625, 0.1273], ["P", 0.875, 0.875, 0.1273], ["In", 0.0082, 0.9887, 0.0839], ["In", 0.2561, 0.246, 0.085], ["In", 0.9987, 0.4994, 0.0833], ["In", 0.2411, 0.7585, 0.0847], ["In", 0.5024, 0.002, 0.0829], ["In", 0.7424, 0.2504, 0.0817], ["In", 0.5047, 0.4934, 0.0827], ["In", 0.7581, 0.7423, 0.0849], ["P", 0.129, 0.3695, 0.0449], ["P", 0.3767, 0.1272, 0.0391], ["P", 0.1368, 0.8829, 0.0358], ["P", 0.367, 0.6257, 0.0463], ["P", 0.6095, 0.3609, 0.035], ["P", 0.8683, 0.1045, 0.0435], ["P", 0.6371, 0.8722, 0.0443], ["P", 0.8728, 0.6191, 0.0377], ["In", 0.0032, 0.2287, 0.0085], ["In", 0.2748, 0.0289, 0.9832], ["In", 0.0129, 0.743, 0.9983], ["In", 0.241, 0.5076, 0.0041], ["In", 0.4466, 0.2587, 0.9834], ["In", 0.7791, 0.9608, 0.9967], ["In", 0.4987, 0.7482, 0.009], ["In", 0.7523, 0.4748, 0.9959], ["O", 0.8317, 0.7062, 0.6418], ["N", 0.1218, 0.6431, 0.5737], ["O", 0.7748, 0.6471, 0.4832], ["Ga", 0.9962, 0.519, 0.5759], ["N", 0.4481, 0.9749, 0.897], ["O", 0.2017, 0.5554, 0.8899], ["N", 0.1709, 0.1176, 0.5464], ["Ga", 0.2803, 0.9413, 0.8981], ["Ga", 0.92, 0.5968, 0.6671], ["O", 0.768, 0.4404, 0.7803], ["Ga", 0.6745, 0.0552, 0.6616], ["O", 0.7782, 0.3937, 0.5199], ["O", 0.9751, 0.5936, 0.9013], ["Ga", 0.0439, 0.0771, 0.9318], ["Ga", 0.3607, 0.8801, 0.6381], ["O", 0.3282, 0.4312, 0.7566], ["N", 0.224, 0.9042, 0.6094], ["O", 0.7903, 0.1648, 0.5599], ["O", 0.3072, 0.8011, 0.8733], ["O", 0.8148, 0.8922, 0.4496], ["O", 0.0477, 0.1734, 0.8129], ["O", 0.9468, 0.4127, 0.8415], ["O", 0.3655, 0.653, 0.55], ["Ga", 0.7414, 0.7257, 0.8365], ["O", 0.7986, 0.2455, 0.7258], ["O", 0.1271, 0.1493, 0.9736], ["O", 0.4049, 0.0073, 0.551], ["O", 0.7386, 0.683, 0.9245], ["Ga", 0.7918, 0.4284, 0.8325], ["Ga", 0.2023, 0.2594, 0.9282], ["Ga", 0.0778, 0.3829, 0.5143], ["O", 0.4404, 0.6902, 0.7593], ["N", 0.1883, 0.6152, 0.7537], ["Ga", 0.0771, 0.7007, 0.7807], ["O", 0.375, 0.8468, 0.6927], ["Ga", 0.0342, 0.3216, 0.8093], ["Ga", 0.4697, 0.8344, 0.867], ["Ga", 0.2238, 0.6805, 0.8579], ["O", 0.6772, 0.8945, 0.6554], ["Ga", 0.0692, 0.9835, 0.7706], ["Ga", 0.823, 0.5654, 0.9049], ["Ga", 0.398, 0.1312, 0.888], ["Ga", 0.3475, 0.3393, 0.6261], ["Ga", 0.247, 0.9798, 0.5584], ["O", 0.1227, 0.6106, 0.9722], ["Ga", 0.825, 0.5912, 0.7598], ["Ga", 0.1579, 0.4483, 0.7535], ["O", 0.0478, 0.8312, 0.7543], ["O", 0.5375, 0.4433, 0.8128], ["O", 0.235, 0.4495, 0.5314], ["Ga", 0.6477, 0.3827, 0.9042], ["O", 0.0783, 0.3754, 0.9349], ["Ga", 0.0942, 0.5304, 0.9277], ["Ga", 0.354, 0.7644, 0.5038], ["O", 0.961, 0.5924, 0.7849], ["O", 0.2392, 0.6816, 0.6496], ["Ga", 0.2638, 0.5511, 0.5706], ["Ga", 0.5275, 0.7915, 0.7892], ["Ga", 0.4969, 0.0759, 0.5918], ["O", 0.6361, 0.1312, 0.6168], ["O", 0.8049, 0.9614, 0.518], ["N", 0.5349, 0.5144, 0.8966], ["O", 0.192, 0.3222, 0.6214], ["O", 0.1037, 0.1829, 0.896], ["O", 0.9889, 0.5172, 0.5174], ["O", 0.3684, 0.4249, 0.4516], ["N", 0.5789, 0.4136, 0.7208], ["Ga", 0.1099, 0.9872, 0.64], ["Ga", 0.3315, 0.5857, 0.7758], ["O", 0.369, 0.8561, 0.4541], ["N", 0.8004, 0.5819, 0.8503], ["O", 0.9849, 0.7622, 0.5117], ["Ga", 0.9021, 0.3657, 0.719], ["O", 0.5777, 0.0015, 0.4753], ["O", 0.0003, 0.5043, 0.6316], ["N", 0.2601, 0.0515, 0.8567], ["O", 0.3595, 0.5601, 0.6939], ["Ga", 0.5263, 0.9146, 0.9393], ["O", 0.7991, 0.7565, 0.7865], ["O", 0.6649, 0.6174, 0.7499], ["N", 0.3389, 0.1704, 0.939], ["O", 0.041, 0.3573, 0.5668], ["O", 0.5173, 0.7689, 0.9153], ["Ga", 0.5242, 0.9394, 0.5224], ["Ga", 0.5841, 0.6371, 0.9302], ["O", 0.237, 0.9765, 0.7666], ["N", 0.5622, 0.6563, 0.6754], ["O", 0.0414, 0.6701, 0.6911], ["Ga", 0.9231, 0.1791, 0.6479], ["O", 0.5961, 0.569, 0.5361], ["O", 0.4378, 0.9, 0.8141], ["O", 0.3458, 0.4128, 0.9664], ["N", 0.832, 0.5191, 0.7058], ["Ga", 0.1134, 0.2151, 0.5862], ["N", 0.7834, 0.4278, 0.9291], ["Ga", 0.837, 0.2431, 0.5168], ["Ga", 0.5681, 0.275, 0.822], ["Ga", 0.4338, 0.1462, 0.6689], ["O", 0.0168, 0.3716, 0.7574], ["N", 0.3405, 0.5824, 0.8308], ["N", 0.1366, 0.409, 0.4629], ["O", 0.6866, 0.9297, 0.9437], ["O", 0.1543, 0.456, 0.6966], ["Ga", 0.7651, 0.0065, 0.5667], ["O", 0.9177, 0.1712, 0.9463], ["Ga", 0.3957, 0.6182, 0.6466], ["O", 0.1641, 0.413, 0.8112], ["O", 0.5873, 0.6406, 0.443], ["O", 0.3047, 0.3525, 0.8883], ["N", 0.5904, 0.8677, 0.7451], ["Ga", 0.6065, 0.7665, 0.6394], ["N", 0.0735, 0.7144, 0.8377], ["Ga", 0.9148, 0.3272, 0.9407], ["Ga", 0.8453, 0.8843, 0.6516], ["O", 0.836, 0.8235, 0.8693], ["O", 0.0087, 0.9817, 0.8897], ["N", 0.8357, 0.0527, 0.6688], ["O", 0.2327, 0.8503, 0.5263], ["O", 0.0127, 0.8495, 0.6411], ["Ga", 0.2575, 0.4505, 0.851], ["O", 0.7582, 0.0129, 0.7544], ["Ga", 0.4991, 0.5733, 0.8464], ["N", 0.2361, 0.6659, 0.4804], ["O", 0.4335, 0.897, 0.9809], ["N", 0.5791, 0.1265, 0.6996], ["Ga", 0.0868, 0.3862, 0.6553], ["O", 0.5855, 0.6129, 0.9812], ["Ga", 0.4959, 0.7591, 0.7138], ["N", 0.5739, 0.7249, 0.8365], ["O", 0.9865, 0.2449, 0.5019], ["Ga", 0.1286, 0.7223, 0.5228], ["Ga", 0.9198, 0.8827, 0.4925], ["Ga", 0.852, 0.5109, 0.4922], ["Ga", 0.6017, 0.0384, 0.7464], ["Ga", 0.9681, 0.582, 0.8424], ["O", 0.4642, 0.2023, 0.8481], ["O", 0.9904, 0.2925, 0.6818], ["N", 0.5172, 0.781, 0.5162], ["N", 0.0454, 0.1179, 0.6219], ["Ga", 0.1406, 0.7574, 0.615], ["O", 0.1567, 0.1434, 0.4509], ["O", 0.8268, 0.8838, 0.5937], ["Ga", 0.7337, 0.0145, 0.474], ["Ga", 0.8597, 0.0919, 0.7226], ["O", 0.36, 0.4957, 0.6112], ["Ga", 0.0243, 0.8241, 0.7012], ["Ga", 0.3107, 0.9853, 0.8127], ["O", 0.895, 0.8522, 0.9642], ["Ga", 0.0929, 0.1226, 0.5007], ["O", 0.8998, 0.3672, 0.992], ["O", 0.6112, 0.9979, 0.5611], ["O", 0.765, 0.171, 0.4733], ["Ga", 0.4186, 0.4154, 0.919], ["Ga", 0.7184, 0.2557, 0.6006], ["O", 0.4479, 0.7535, 0.6181], ["O", 0.8619, 0.8347, 0.7057], ["Ga", 0.0991, 0.0875, 0.8529], ["O", 0.6467, 0.7191, 0.5909], ["Ga", 0.6644, 0.5476, 0.6989], ["Ga", 0.7961, 0.8298, 0.9228], ["Ga", 0.639, 0.2617, 0.7256], ["O", 0.4129, 0.1994, 0.614], ["Ga", 0.6158, 0.4781, 0.7698], ["Ga", 0.1942, 0.6107, 0.6967], ["O", 0.4636, 0.9967, 0.6368], ["Ga", 0.2774, 0.9625, 0.7146], ["O", 0.8653, 0.42, 0.447], ["O", 0.184, 0.9537, 0.9384], ["O", 0.5934, 0.1979, 0.7746], ["O", 0.3125, 0.0945, 0.694], ["Ga", 0.8046, 0.7219, 0.5899], ["Ga", 0.4137, 0.4211, 0.7123], ["Ga", 0.2573, 0.5045, 0.4808], ["O", 0.0132, 0.9999, 0.4785], ["O", 0.0035, 0.069, 0.7355], ["O", 0.6351, 0.3784, 0.5888], ["O", 0.0558, 0.9546, 0.8211], ["O", 0.8329, 0.2915, 0.6305], ["Ga", 0.5114, 0.6909, 0.5636], ["O", 0.8357, 0.5767, 0.5709], ["O", 0.1442, 0.9259, 0.6899], ["Ga", 0.7056, 0.4791, 0.5597], ["O", 0.6911, 0.3248, 0.8545], ["Ga", 0.7595, 0.8535, 0.7467], ["Ga", 0.6177, 0.6629, 0.4942], ["O", 0.5363, 0.3089, 0.9311], ["O", 0.4003, 0.3128, 0.6753], ["Ga", 0.9925, 0.8569, 0.8567]]}, "structure_after_r2scan": {"lattice_angstrom": [[11.81, 0.0, 0.0], [0.0, 11.81, 0.0], [0.0, 0.0, 34.781]], "sites_fractional": [["In", 0.0413, 0.0424, 0.4222], ["In", 0.2422, 0.2945, 0.4325], ["In", 0.0172, 0.4732, 0.4221], ["In", 0.251, 0.7569, 0.427], ["In", 0.4749, 0.9718, 0.427], ["In", 0.7753, 0.282, 0.4255], ["In", 0.4895, 0.51, 0.4206], ["In", 0.746, 0.7365, 0.4264], ["P", 0.1322, 0.3665, 0.3737], ["P", 0.374, 0.1353, 0.3908], ["P", 0.1281, 0.8813, 0.3841], ["P", 0.3647, 0.6335, 0.3796], ["P", 0.6247, 0.3785, 0.3846], ["P", 0.8788, 0.1332, 0.3843], ["P", 0.6232, 0.8711, 0.384], ["P", 0.89, 0.625, 0.3861], ["In", 0.9966, 0.2464, 0.3366], ["In", 0.2589, 0.0087, 0.3419], ["In", 0.0021, 0.7538, 0.3404], ["In", 0.2516, 0.5033, 0.337], ["In", 0.4986, 0.2455, 0.3421], ["In", 0.7487, 0.9996, 0.3415], ["In", 0.5006, 0.752, 0.3392], ["In", 0.7552, 0.5046, 0.3414], ["P", 0.125, 0.125, 0.2971], ["P", 0.375, 0.375, 0.2971], ["P", 0.125, 0.625, 0.2971], ["P", 0.375, 0.875, 0.2971], ["P", 0.625, 0.125, 0.2971], ["P", 0.875, 0.375, 0.2971], ["P", 0.625, 0.625, 0.2971], ["P", 0.875, 0.875, 0.2971], ["In", 0.0, 0.0, 0.2547], ["In", 0.25, 0.25, 0.2547], ["In", 0.0, 0.5, 0.2547], ["In", 0.25, 0.75, 0.2547], ["In", 0.5, 0.0, 0.2547], ["In", 0.75, 0.25, 0.2547], ["In", 0.5, 0.5, 0.2547], ["In", 0.75, 0.75, 0.2547], ["P", 0.125, 0.375, 0.2122], ["P", 0.375, 0.125, 0.2122], ["P", 0.125, 0.875, 0.2122], ["P", 0.375, 0.625, 0.2122], ["P", 0.625, 0.375, 0.2122], ["P", 0.875, 0.125, 0.2122], ["P", 0.625, 0.875, 0.2122], ["P", 0.875, 0.625, 0.2122], ["In", 0.0, 0.25, 0.1698], ["In", 0.25, 0.0, 0.1698], ["In", 0.0, 0.75, 0.1698], ["In", 0.25, 0.5, 0.1698], ["In", 0.5, 0.25, 0.1698], ["In", 0.75, 0.0, 0.1698], ["In", 0.5, 0.75, 0.1698], ["In", 0.75, 0.5, 0.1698], ["P", 0.125, 0.125, 0.1273], ["P", 0.375, 0.375, 0.1273], ["P", 0.125, 0.625, 0.1273], ["P", 0.375, 0.875, 0.1273], ["P", 0.625, 0.125, 0.1273], ["P", 0.875, 0.375, 0.1273], ["P", 0.625, 0.625, 0.1273], ["P", 0.875, 0.875, 0.1273], ["In", 0.0061, 0.9913, 0.0842], ["In", 0.2559, 0.2462, 0.0849], ["In", 0.9978, 0.5003, 0.0831], ["In", 0.2399, 0.7599, 0.0853], ["In", 0.4999, 0.0035, 0.0831], ["In", 0.7384, 0.2541, 0.0824], ["In", 0.5036, 0.4944, 0.083], ["In", 0.7592, 0.742, 0.0858], ["P", 0.128, 0.369, 0.0445], ["P", 0.3736, 0.1265, 0.0383], ["P", 0.1369, 0.8866, 0.0374], ["P", 0.3657, 0.627, 0.0473], ["P", 0.6061, 0.3628, 0.035], ["P", 0.8622, 0.108, 0.0454], ["P", 0.6357, 0.8717, 0.047], ["P", 0.8736, 0.6231, 0.038], ["In", 0.9944, 0.2326, 0.0096], ["In", 0.2589, 0.0303, 0.9845], ["In", 0.0137, 0.7505, 0.9997], ["In", 0.2374, 0.5123, 0.0052], ["In", 0.4383, 0.264, 0.9839], ["In", 0.7744, 0.9628, 0.0004], ["In", 0.4977, 0.7509, 0.0108], ["In", 0.7467, 0.4845, 0.9977], ["O", 0.8295, 0.7151, 0.6445], ["N", 0.1199, 0.6525, 0.5749], ["O", 0.7721, 0.6526, 0.4844], ["Ga", 0.9951, 0.5299, 0.5766], ["N", 0.4513, 0.9845, 0.8993], ["O", 0.1988, 0.5677, 0.8902], ["N", 0.17, 0.1263, 0.5474], ["Ga", 0.2847, 0.944, 0.9002], ["Ga", 0.9216, 0.6061, 0.6678], ["O", 0.768, 0.4424, 0.7823], ["Ga", 0.6743, 0.0677, 0.6631], ["O", 0.7753, 0.4005, 0.5217], ["O", 0.9714, 0.6037, 0.9035], ["Ga", 0.0212, 0.0977, 0.9321], ["Ga", 0.3554, 0.8902, 0.6407], ["O", 0.3288, 0.4441, 0.7577], ["N", 0.2207, 0.9139, 0.6109], ["O", 0.7875, 0.1728, 0.562], ["O", 0.3122, 0.8119, 0.8706], ["O", 0.8105, 0.8965, 0.4517], ["O", 0.0526, 0.1869, 0.8156], ["O", 0.9464, 0.4263, 0.8425], ["O", 0.3643, 0.6652, 0.5533], ["Ga", 0.7405, 0.7406, 0.8385], ["O", 0.7978, 0.2566, 0.7265], ["O", 0.0998, 0.1217, 0.9775], ["O", 0.4036, 0.0153, 0.5533], ["O", 0.7362, 0.6926, 0.9281], ["Ga", 0.7905, 0.4401, 0.8347], ["Ga", 0.2036, 0.2782, 0.9238], ["Ga", 0.0731, 0.3902, 0.5155], ["O", 0.4439, 0.7014, 0.7615], ["N", 0.1863, 0.6262, 0.7557], ["Ga", 0.0751, 0.7137, 0.7821], ["O", 0.3691, 0.8587, 0.6956], ["Ga", 0.0326, 0.3338, 0.8099], ["Ga", 0.4744, 0.8462, 0.8685], ["Ga", 0.2238, 0.6926, 0.858], ["O", 0.6739, 0.9066, 0.6577], ["Ga", 0.067, 0.9959, 0.7729], ["Ga", 0.8184, 0.5775, 0.9066], ["Ga", 0.3957, 0.1381, 0.8897], ["Ga", 0.3479, 0.3496, 0.6272], ["Ga", 0.2451, 0.9886, 0.5595], ["O", 0.1205, 0.6167, 0.974], ["Ga", 0.8346, 0.5763, 0.7578], ["Ga", 0.1589, 0.4583, 0.7543], ["O", 0.0494, 0.8445, 0.7558], ["O", 0.539, 0.4579, 0.8145], ["O", 0.2337, 0.4583, 0.5332], ["Ga", 0.6448, 0.3918, 0.9058], ["O", 0.0779, 0.387, 0.9362], ["Ga", 0.0933, 0.5425, 0.9284], ["Ga", 0.3531, 0.7729, 0.5052], ["O", 0.9537, 0.6124, 0.7871], ["O", 0.2339, 0.6937, 0.6514], ["Ga", 0.2621, 0.5609, 0.5716], ["Ga", 0.5288, 0.8064, 0.791], ["Ga", 0.4939, 0.0833, 0.5942], ["O", 0.6314, 0.1419, 0.6187], ["O", 0.8023, 0.9691, 0.5198], ["N", 0.5329, 0.5245, 0.8979], ["O", 0.1929, 0.3302, 0.6228], ["O", 0.0968, 0.1955, 0.8976], ["O", 0.9837, 0.5238, 0.5189], ["O", 0.3662, 0.4297, 0.4539], ["N", 0.5797, 0.4292, 0.7226], ["Ga", 0.1052, 0.9962, 0.6403], ["Ga", 0.3318, 0.5985, 0.7766], ["O", 0.3678, 0.8609, 0.4557], ["N", 0.7975, 0.5942, 0.8521], ["O", 0.9828, 0.772, 0.5148], ["Ga", 0.9047, 0.3696, 0.7175], ["O", 0.5752, 0.0083, 0.4774], ["O", 0.0017, 0.5145, 0.6327], ["N", 0.2607, 0.0593, 0.8599], ["O", 0.3579, 0.5744, 0.6956], ["Ga", 0.5258, 0.9221, 0.9421], ["O", 0.7979, 0.8034, 0.7948], ["O", 0.6813, 0.6282, 0.753], ["N", 0.3263, 0.1798, 0.94], ["O", 0.0403, 0.3674, 0.5685], ["O", 0.5153, 0.7774, 0.9173], ["Ga", 0.5231, 0.9473, 0.5245], ["Ga", 0.582, 0.6457, 0.9319], ["O", 0.2342, 0.9876, 0.7697], ["N", 0.5632, 0.6703, 0.6787], ["O", 0.0375, 0.6814, 0.6943], ["Ga", 0.9223, 0.1875, 0.6481], ["O", 0.5954, 0.5777, 0.5378], ["O", 0.4449, 0.9199, 0.8155], ["O", 0.3436, 0.4216, 0.9671], ["N", 0.8346, 0.5208, 0.7051], ["Ga", 0.113, 0.2253, 0.5867], ["N", 0.7784, 0.4411, 0.9314], ["Ga", 0.8324, 0.2491, 0.518], ["Ga", 0.5665, 0.2872, 0.8236], ["Ga", 0.4334, 0.1592, 0.6713], ["O", 0.0136, 0.3855, 0.7583], ["N", 0.3397, 0.5936, 0.8317], ["N", 0.1339, 0.4159, 0.465], ["O", 0.6867, 0.9384, 0.9465], ["O", 0.1519, 0.4683, 0.698], ["Ga", 0.763, 0.0135, 0.5683], ["O", 0.9023, 0.1917, 0.946], ["Ga", 0.3886, 0.6304, 0.6478], ["O", 0.1629, 0.4238, 0.8116], ["O", 0.5821, 0.6446, 0.4446], ["O", 0.3018, 0.3664, 0.8887], ["N", 0.5882, 0.8808, 0.7464], ["Ga", 0.6016, 0.779, 0.6416], ["N", 0.072, 0.7265, 0.8393], ["Ga", 0.9112, 0.3464, 0.9427], ["Ga", 0.8417, 0.894, 0.654], ["O", 0.8379, 0.8318, 0.8741], ["O", 0.0129, 0.9906, 0.8932], ["N", 0.8356, 0.0624, 0.67], ["O", 0.2317, 0.8584, 0.528], ["O", 0.0103, 0.8594, 0.6435], ["Ga", 0.256, 0.4645, 0.8509], ["O", 0.7532, 0.0302, 0.7548], ["Ga", 0.4981, 0.586, 0.8477], ["N", 0.2354, 0.6728, 0.4826], ["O", 0.4418, 0.9029, 0.985], ["N", 0.5792, 0.1409, 0.7009], ["Ga", 0.0892, 0.3966, 0.6559], ["O", 0.5839, 0.6147, 0.9827], ["Ga", 0.4937, 0.7734, 0.7156], ["N", 0.5726, 0.7367, 0.8383], ["O", 0.9831, 0.2512, 0.5047], ["Ga", 0.1274, 0.7311, 0.5237], ["Ga", 0.9163, 0.8896, 0.4937], ["Ga", 0.8482, 0.5157, 0.4925], ["Ga", 0.5977, 0.0501, 0.7466], ["Ga", 0.9647, 0.5964, 0.8446], ["O", 0.4653, 0.2195, 0.8524], ["O", 0.9957, 0.2983, 0.6818], ["N", 0.5167, 0.7885, 0.518], ["N", 0.0435, 0.1274, 0.6219], ["Ga", 0.1389, 0.7674, 0.6154], ["O", 0.1534, 0.1508, 0.4524], ["O", 0.8239, 0.8913, 0.5961], ["Ga", 0.7313, 0.0203, 0.4753], ["Ga", 0.8578, 0.1033, 0.7236], ["O", 0.3564, 0.5068, 0.6132], ["Ga", 0.0225, 0.8369, 0.7027], ["Ga", 0.3115, 0.9952, 0.8151], ["O", 0.8924, 0.8574, 0.9681], ["Ga", 0.0899, 0.1296, 0.5019], ["O", 0.8998, 0.3796, 0.9945], ["O", 0.6089, 0.001, 0.5644], ["O", 0.7617, 0.1768, 0.475], ["Ga", 0.418, 0.4259, 0.9202], ["Ga", 0.7156, 0.2648, 0.602], ["O", 0.4443, 0.7654, 0.6218], ["O", 0.8604, 0.8485, 0.7085], ["Ga", 0.1011, 0.097, 0.8551], ["O", 0.6431, 0.7273, 0.5938], ["Ga", 0.6658, 0.5619, 0.7006], ["Ga", 0.7957, 0.8382, 0.9263], ["Ga", 0.6383, 0.2752, 0.7271], ["O", 0.4104, 0.209, 0.616], ["Ga", 0.6182, 0.491, 0.7715], ["Ga", 0.1905, 0.6231, 0.6987], ["O", 0.4562, 0.0085, 0.6398], ["Ga", 0.2741, 0.9776, 0.7172], ["O", 0.8634, 0.4226, 0.4486], ["O", 0.2025, 0.9252, 0.942], ["O", 0.5919, 0.2141, 0.7763], ["O", 0.3231, 0.112, 0.7028], ["Ga", 0.8009, 0.7301, 0.5925], ["Ga", 0.415, 0.4357, 0.7134], ["Ga", 0.2548, 0.5108, 0.4823], ["O", 0.0106, 0.0064, 0.4801], ["O", 0.9992, 0.086, 0.7397], ["O", 0.634, 0.3893, 0.5912], ["O", 0.0526, 0.9671, 0.8237], ["O", 0.8265, 0.2992, 0.6339], ["Ga", 0.5121, 0.6981, 0.5647], ["O", 0.8335, 0.5853, 0.574], ["O", 0.141, 0.9443, 0.6918], ["Ga", 0.7048, 0.4875, 0.561], ["O", 0.6897, 0.3366, 0.8565], ["Ga", 0.7587, 0.8698, 0.7499], ["Ga", 0.6149, 0.6701, 0.4951], ["O", 0.5327, 0.3181, 0.9328], ["O", 0.3997, 0.3266, 0.6768], ["Ga", 0.9892, 0.8686, 0.8586]]}, "definitions": "The barrier for holes is the channel's valence edge less the insulator's, and that for electrons is the insulator's conduction edge less the channel's. By our own rule, the glass's valence edge passes over one filled level for every 20 anions, which in oxides usually puts it 0.2 to 0.7 eV under the highest, and with nitrogen can put it further. Its conduction edge passes over up to as many empty levels that are spread over fewer than ten atoms.", "run_times": ["r²SCAN and HSE06 on the channel's crystal in our DFT code (8 atoms): 28 s on 16 vCPUs (AMD EPYC).", "melt, quench and vibrations of the glass with PET-MAD, 6 runs (130 atoms): 6,587 to 6,992 s each on 4 vCPUs (AMD EPYC).", "r²SCAN relaxation of the glass in our DFT code, 6 runs (130 atoms): 190 to 612 s each on 16 vCPUs (AMD EPYC, Intel Xeon).", "levels of the glass in our DFT code, once with HSE06 and twice with dielectric-dependent PBE0, 6 runs (130 atoms): 542 to 1,882 s each on 16 vCPUs (AMD EPYC, Intel Xeon).", "melt and quench of the insulator on the channel with PET-MAD, 10 runs (276 atoms): 729 to 1,664 s each on 16 vCPUs (AMD EPYC, Intel Xeon).", "r²SCAN relaxation of the stack in our DFT code, 10 runs (276 atoms): 259 to 909 s each on 16 vCPUs (AMD EPYC, Intel Xeon)."]}